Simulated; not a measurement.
{"formula": "Au4Zn3In", "space_group": "Pmma", "property": "plasma frequency and Fermi velocity", "method": {"name": "r²SCAN", "program": "The DFT code and BoltzTraP2 26.3.1", "known_error": "In our tests on 28 metals, its plasma frequencies missed the measured ones by 13% in the median and were mostly too high, most of all in the magnets Fe and FeSn, at 1.7 and 2.6 times the measured."}, "notes": ["BoltzTraP2 interpolated the bands from 2363 irreducible k-points. The sums over the Fermi surface are at 300 K, without spin–orbit coupling. The plasma frequency is Drude's, unscreened. All electrons are taken to have one mean free path λ, which isn't calculated. Correlations that make electrons heavier are left out."], "structure": {"cell": {"a": 8.975, "b": 6.557, "c": 4.55}, "sites": [["Au", "4g", 0, 0.2326, 0], ["Au", "4k", 0.25, 0.2312, 0.4331], ["Zn", "2c", 0, 0, 0.5], ["Zn", "2e", 0.25, 0, 0.9286], ["Zn", "2f", 0.25, 0.5, 0.9555], ["In", "2d", 0, 0.5, 0.5]], "relaxed_in": "r²SCAN", "starting_structure": "a calculated one from the Alexandria database"}, "values": {"plasma_frequency_eV": 7.84, "rms_fermi_velocity_1e5_m_per_s": 13.3, "resistivity_times_mean_free_path_1e-16_ohm_m2": 11.0, "lowest_plasma_frequency_eV": 7.58, "highest_plasma_frequency_eV": 8.03, "resistivity_times_mean_free_path_along_best_axis_1e-16_ohm_m2": 10.6, "resistivity_times_mean_free_path_along_worst_axis_1e-16_ohm_m2": 11.9}, "ground_state": {"method": "r²SCAN", "program": "dft", "energy_above_hull_meV_per_atom": 67, "magnetic_order": "none"}, "notes_on_the_results": {"notes": ["The plasma frequency is 8.03 eV along a, 7.92 along c and 7.58 along b, with a root mean square of 7.84. On their own k-mesh, these sums have 0.22 states per eV and atom at the Fermi level.", "The resistivity times λ is 10.6 × 10⁻¹⁶ Ω m² along c, 10.6 along a and 11.9 along b, with a harmonic mean of 11.0."]}, "run_times": {"this_property": ["r²SCAN single point with band energies, 13 runs (16 atoms, 180 k-points): from 16 s (bands at 352 k-points) to 71 s (bands at 591 k-points) on 16 vCPUs, summing to 9.8 min.", "BoltzTraP2, band interpolation and Boltzmann transport, 5 runs (16 atoms): from 16 s (10 bands, 144 irreducible k-points) to 45 s (11 bands, 2,363 irreducible k-points) on 4 vCPUs (Intel Xeon), summing to 1.9 min.", "Together these used 2.7 vCPU-hours."]}}